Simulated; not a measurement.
{"formula": "Ba2RhZnN", "space_group": "P4/mmm", "property": "plasma frequency and Fermi velocity", "method": {"name": "r²SCAN+rVV10", "program": "The DFT code and BoltzTraP2 26.3.1", "known_error": "In our tests on 28 metals, its plasma frequencies missed the measured ones by 13% in the median and were mostly too high, most of all in the magnets Fe and FeSn, at 1.7 and 2.6 times the measured."}, "notes": ["BoltzTraP2 interpolated the bands from 1017 irreducible k-points. The sums over the Fermi surface are at 300 K, without spin–orbit coupling. The plasma frequency is Drude's, unscreened. All electrons are taken to have one mean free path λ, which isn't calculated. Correlations that make electrons heavier are left out."], "values": {"plasma_frequency_eV": 3.92, "rms_fermi_velocity_1e5_m_per_s": 5.68, "resistivity_times_mean_free_path_1e-16_ohm_m2": 19.1, "lowest_plasma_frequency_eV": 3.88, "highest_plasma_frequency_eV": 4.01, "resistivity_times_mean_free_path_along_best_axis_1e-16_ohm_m2": 17.7, "resistivity_times_mean_free_path_along_worst_axis_1e-16_ohm_m2": 19.8}, "structure": {"cell": {"a": 5.725, "c": 3.789}, "sites": [["Ba", "2e", 0, 0.5, 0.5], ["Rh", "1a", 0, 0, 0], ["Zn", "1c", 0.5, 0.5, 0], ["N", "1b", 0, 0, 0.5]], "relaxed_in": "r²SCAN+rVV10", "starting_structure": "a calculated one from the Alexandria database"}, "ground_state": {"method": "r²SCAN+rVV10", "program": "dft", "energy_above_hull_meV_per_atom": 103, "magnetic_order": "none"}, "notes_on_the_results": {"notes": ["The plasma frequency is 3.88 eV in the ab plane and 4.01 along c, with a root mean square of 3.92. On their own k-mesh, these sums have 0.45 states per eV and atom at the Fermi level.", "The resistivity times λ is 19.8 × 10⁻¹⁶ Ω m² in the ab plane and 17.7 along c, with a harmonic mean of 19.1."]}, "run_times": {"this_property": ["r²SCAN+rVV10 single point with band energies, 2 runs (5 atoms, 350 k-points): 13 s (bands at 165 k-points) and 15 s (bands at 70 k-points) on 4 vCPUs (AMD EPYC).", "r²SCAN+rVV10 single point with band energies, 5 runs (5 atoms, 350 k-points): from 7 s (bands at 320 k-points) to 12 s (bands at 1,017 k-points) on 16 vCPUs (AMD EPYC), summing to 45 s.", "BoltzTraP2, band interpolation and Boltzmann transport, 4 runs (5 atoms, 4 bands): from 6 s (70 irreducible k-points) to 10 s (1,017 irreducible k-points) on 4 vCPUs (Intel Xeon), summing to 29 s.", "Together these used 16 vCPU-minutes."]}}